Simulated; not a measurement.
{"formula": "AgGe2AsS6", "space_group": "C2/c", "property": "orbital make-up of the electronic states", "method": {"name": "r²SCAN, with Löwdin's projections of the states", "program": "our DFT code", "known_error": "In our tests on 61 crystals, our DFT code and VASP agreed within 0.05 eV on a centre and 1 point on a share nine times in ten, but another choice of orbitals often changes a share by 10 to 60% of itself, and typically moves a centre by 0.1 eV, or by 0.3 for an early metal's d and 0.7 for a metal's p."}, "notes": ["Our DFT code projects the states on free atoms' orbitals, made orthogonal by Löwdin's method, and our own script averages over energy, so counts and shares are approximate.", "A shell's centre is the mean energy of the middle 80% of its filled states, over all its element's atoms, and its marks are the means around their 10% and 90% points. Its count includes its share of the bonds, so a formally empty shell has one too.", "Energies are from the valence-band top, and states are counted down to −12 eV, or −17 for Ge 4s, Ge 4p, As 4s, As 4p and S 3p. A shell may have gaps between its marks, so its centre is a mean and needn't be a level. Weight in a distant band can pull a mark far out, and the centre too.", "The shares of the highest filled and the lowest empty state are means over any states that are degenerate with them. Those within 0.3 eV can differ, since a flatter band nearby can outweigh that state.", "The rest of the states lies in shells that aren't named, such as most elements' outer s, or in no orbital, as between the atoms. Most metals' empty p shells aren't projected on, so their neighbours' counts and shares take in part of that weight.", "The remaining notes are on the crystal's structure and ground state.", "r²SCAN puts Cu's and Ag's filled d levels too high, so such a compound's gap is typically 0.6 to 1.1 eV too narrow, and can close."], "values": {"filled_shells": {"Ag 4d": {"electrons_per_atom": 9.8, "centre_eV": -3.22, "lower_mark_eV": -4.6, "upper_mark_eV": -1.6}, "Ge 4s": {"electrons_per_atom": 1.2, "centre_eV": -10.43, "lower_mark_eV": -14.9, "upper_mark_eV": -5.9}, "Ge 4p": {"electrons_per_atom": 2.1, "centre_eV": null, "lower_mark_eV": null, "upper_mark_eV": -2.5}, "As 4s": {"electrons_per_atom": 1.9, "centre_eV": -10.5, "lower_mark_eV": -15.2, "upper_mark_eV": -2.6}, "As 4p": {"electrons_per_atom": 2.6, "centre_eV": null, "lower_mark_eV": null, "upper_mark_eV": -1.9}, "S 3p": {"electrons_per_atom": 4.5, "centre_eV": -3.08, "lower_mark_eV": -6.6, "upper_mark_eV": -1.0}}, "shares_within_0.3_eV_of_the_valence_band_top_percent": {"S 3p": 63, "Ag 4d": 24, "Ge 4p": 2, "Ge 4s": 1, "As 4s": 1, "the rest": 9}, "shares_within_0.3_eV_of_the_conduction_band_bottom_percent": {"S 3p": 45, "Ge 4s": 24, "Ge 4p": 8, "As 4p": 7, "Ag 4d": 1, "the rest": 14}, "shares_of_the_highest_filled_state_percent": {"S 3p": 63, "Ag 4d": 24, "Ge 4p": 3, "the rest": 10}, "shares_of_the_lowest_empty_state_percent": {"S 3p": 46, "Ge 4s": 28, "Ge 4p": 6, "As 4p": 5, "Ag 4d": 1, "the rest": 14}}, "structure": {"cell": {"a": 12.806, "b": 10.756, "c": 6.914, "beta": 109.82}, "sites": [["Ag", "4e", 0, 0.2194, 0.25], ["Ge", "8f", 0.2202, 0.4074, 0.1926], ["As", "4e", 0, 0.7635, 0.25], ["S", "8f", 0.098, 0.0955, 0.6267], ["S", "8f", 0.1441, 0.4513, 0.4417], ["S", "8f", 0.1514, 0.2178, 0.111]], "relaxed_in": "r²SCAN", "starting_structure": "a calculated one from the Alexandria database"}, "ground_state": {"method": "r²SCAN", "program": "our DFT code", "energy_above_hull_meV_per_atom": 88, "magnetic_order": "none"}, "notes_on_the_results": {"notes": ["Part of Ge 4p lies far down, among the s bands, which pull its lower mark down to −13.5 eV, and can pull its centre too, which comes out at −6.75 eV, so neither is given as a value.", "Part of As 4p lies far down, among the s bands, which pull its lower mark down to −12.1 eV, and can pull its centre too, which comes out at −4.86 eV, so neither is given as a value."]}, "run_times": {"this_property": ["Our DFT code, r²SCAN single point with density of states (20 atoms, 36 k-points, 441-point k-mesh for the density of states): 39 s on 16 vCPUs (AMD EPYC)."]}}